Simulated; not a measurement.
{"formula": "BaPt(PO4)2", "space_group": "C2/m", "property": "phonon spectrum", "method": {"name": "harmonic phonons by finite displacements in r²SCAN", "program": "The DFT code for the forces and phonopy 4.13 for the dynamical matrices, with our own scripts for the force constants, their interpolation and the sums", "known_error": "In our tests of r²SCAN on insulators without moments, the highest optical frequency at Γ, without any longitudinal shift, was typically 1.3% from the measured one (91 crystals) and the entropy at 298 K 1.2% (62), with nine in ten within about 6 and 4%, but one soft polar mode was 30% too low. Those tests had phonopy's usual interpolation, and not this one, which hasn't been tested against measurement. It's least sure for the softest sound waves, which it can make too stiff or too soft, and so for the displacements, above all in layers, chains or molecules."}, "notes": ["The force constants are from frozen waves at 6 distinct wavevectors, on a superlattice that is at least 9 Å across. 2 further waves were calculated apart, and the interpolation doesn't use them.", "The LO–TO splitting is from Born charges and ε∞ found by perturbation theory with r²SCAN.", "On a superlattice under 10 Å across the displacements may be off by 5% or more, since it has few of the long waves on which they rest.", "The sums over the modes are given whether or not the crystal survives to each temperature, and leave out anharmonicity and thermal expansion.", "An instability between the calculated wavevectors could be missed, as could a weak one to a uniform strain.", "The Debye temperature is that of a Debye spectrum with the same mean frequency, and can lie far from the usual one, which rests on the sound waves.", "Wavevectors q are in the reciprocal axes of the conventional cell.", "The values leave out spin–orbit coupling.", "The remaining notes are on the crystal's structure and ground state.", "In our tests on compounds of Rh, Ir, Pd, Pt or Au with oxygen or a halogen, the gap in r²SCAN was typically 30 to 50% narrower than HSE06's, which may itself be too wide."], "structure": {"cell": {"a": 8, "b": 5.206, "c": 7.832, "beta": 95.35}, "sites": [["Ba", "2a", 0, 0, 0], ["Pt", "2c", 0, 0, 0.5], ["P", "4i", 0.3742, 0, 0.6984], ["O", "4i", 0.2476, 0, 0.5405], ["O", "4i", 0.3147, 0, 0.8761], ["O", "8j", 0.0109, 0.2572, 0.311]], "relaxed_in": "r²SCAN", "starting_structure": "a calculated one, made by putting other elements into a structure from the Materials Project or the Crystallography Open Database and relaxing it with the learned potential PET-OMat"}, "values": {"has_imaginary_modes": false, "highest_frequency_cm-1": 1197, "optical_frequencies_at_gamma_cm-1": [66, 70, 99, 146, 164, 167, 195, 225, 226, 226, 297, 304, 313, 370, 391, 420, 456, 480, 490, 529, 540, 549, 575, 659, 678, 895, 935, 971, 978, 1011, 1062, 1102, 1195], "frequencies_at_zone_boundary_cm-1": {"q = (0, 0, 1/2)": [20, 43, 50, 53, 89, 104, 120, 167, 168, 213, 218, 231, 234, 301, 309, 311, 362, 396, 418, 466, 482, 489, 529, 540, 547, 577, 658, 693, 895, 943, 970, 977, 1011, 1062, 1171, 1194], "q = (1, 0, 1/2)": [23, 92, 98, 112, 118, 128, 137, 158, 180, 184, 210, 241, 247, 254, 282, 338, 352, 359, 417, 453, 458, 498, 545, 556, 558, 584, 649, 706, 900, 949, 976, 983, 1015, 1097, 1116, 1168], "q = (1/2, 1/2, 0)": [45, 64, 90, 111, 126, 143, 159, 167, 201, 212, 227, 258, 260, 272, 281, 310, 348, 367, 405, 428, 479, 501, 524, 556, 574, 592, 651, 679, 909, 937, 965, 1014, 1027, 1081, 1121, 1171], "q = (1, 0, 0)": [60, 70, 101, 101, 113, 132, 156, 165, 181, 189, 189, 241, 242, 253, 283, 349, 352, 354, 422, 451, 453, 498, 545, 557, 557, 582, 659, 700, 899, 949, 976, 984, 1017, 1090, 1120, 1171], "q = (1/2, 1/2, 1/2)": [60, 75, 84, 105, 116, 156, 160, 165, 190, 209, 231, 253, 262, 278, 280, 311, 353, 367, 403, 430, 478, 500, 524, 556, 559, 605, 651, 678, 912, 936, 965, 1016, 1023, 1067, 1120, 1176]}, "dispersion_cm-1": {"(ζ, 0, 0)": {"ζ = 0": [0, 0, 0, 69, 77, 99, 146, 164, 167, 215, 225, 226, 226, 297, 313, 315, 370, 392, 420, 456, 480, 490, 529, 549, 552, 575, 659, 684, 895, 956, 971, 978, 1062, 1080, 1142, 1195], "ζ = 1/2*": [50, 51, 79, 80, 107, 110, 137, 163, 167, 204, 216, 236, 239, 282, 287, 331, 358, 373, 435, 446, 467, 496, 531, 549, 557, 581, 668, 686, 902, 948, 973, 974, 1041, 1083, 1142, 1177], "ζ = 1": [60, 70, 101, 101, 113, 132, 156, 165, 181, 189, 189, 241, 242, 253, 283, 349, 352, 354, 422, 451, 453, 498, 545, 557, 557, 582, 659, 700, 899, 949, 976, 984, 1017, 1090, 1120, 1171]}, "(0, ζ, 0)": {"ζ = 0": [0, 0, 0, 66, 88, 99, 146, 166, 167, 195, 225, 226, 226, 304, 313, 329, 370, 391, 420, 456, 490, 496, 529, 540, 549, 580, 659, 678, 935, 971, 978, 1011, 1054, 1062, 1102, 1195], "ζ = 1/2*": [44, 80, 81, 112, 120, 150, 158, 185, 190, 198, 246, 249, 268, 269, 286, 294, 356, 365, 409, 421, 477, 497, 542, 546, 575, 590, 662, 668, 916, 935, 967, 1023, 1044, 1066, 1121, 1158], "ζ = 1": [60, 70, 101, 101, 113, 132, 156, 165, 181, 189, 189, 241, 242, 253, 283, 349, 352, 354, 422, 451, 453, 498, 545, 557, 557, 582, 659, 700, 899, 949, 976, 984, 1017, 1090, 1120, 1171]}, "(0, 0, ζ)": {"ζ = 0": [0, 0, 0, 66, 69, 99, 164, 167, 176, 196, 225, 226, 226, 297, 311, 313, 370, 391, 420, 464, 480, 490, 529, 540, 549, 575, 659, 692, 895, 941, 971, 978, 1012, 1062, 1170, 1195], "ζ = 1/4*": [25, 26, 53, 55, 62, 103, 145, 166, 173, 205, 221, 230, 230, 299, 311, 311, 365, 394, 419, 465, 481, 489, 529, 540, 548, 576, 658, 692, 895, 942, 970, 978, 1011, 1062, 1171, 1195], "ζ = 1/2": [20, 43, 50, 53, 89, 104, 120, 167, 168, 213, 218, 231, 234, 301, 309, 311, 362, 396, 418, 466, 482, 489, 529, 540, 547, 577, 658, 693, 895, 943, 970, 977, 1011, 1062, 1171, 1194]}}, "density_of_states": {"bin_width_cm-1": 100, "percent_of_modes": [10, 16, 15, 9, 11, 11, 6, 0, 0, 10, 7, 6]}, "mean_frequency_cm-1": 478, "mean_frequency_by_element_cm-1": {"Ba": 90, "Pt": 204, "P": 634, "O": 521}, "debye_temperature_of_the_mean_frequency_K": 916, "widest_gap_cm-1": 189, "branch_groups": [{"branches": 18, "range_cm-1": [0, 396], "kinetic_energy_percent": {"O": 58, "Ba": 17, "Pt": 15, "P": 10}}, {"branches": 4, "range_cm-1": [403, 503], "kinetic_energy_percent": {"O": 84, "P": 13}}, {"branches": 4, "range_cm-1": [524, 605], "kinetic_energy_percent": {"O": 75, "P": 23}}, {"branches": 2, "range_cm-1": [649, 706], "kinetic_energy_percent": {"O": 74, "P": 23}}, {"branches": 8, "range_cm-1": [895, 1197], "kinetic_energy_percent": {"O": 72, "P": 28}}], "zero_point_energy_meV_per_atom": 88.8, "vibrational_free_energy_meV_per_atom": {"50 K": 89, "100 K": 87, "200 K": 78, "298 K": 63, "600 K": -16, "1000 K": -171}, "vibrational_entropy_J_per_K_mol_atoms": {"50 K": 1.7, "100 K": 5.1, "200 K": 12.0, "298 K": 17.8, "600 K": 31.3, "1000 K": 42.9}, "isochoric_heat_capacity_J_per_K_mol_atoms": {"50 K": 3.1, "100 K": 7.1, "200 K": 12.8, "298 K": 16.5, "600 K": 21.6, "1000 K": 23.6}, "isochoric_specific_heat_at_298_K_J_per_g_K": 0.378, "mean_on_site_force_constant_N_per_m": {"Ba": 83, "Pt": 728, "P": 964, "O": 353}, "rms_displacement_along_one_axis_at_298_K_Å": {"Ba": 0.105, "Pt": 0.061, "P": 0.068, "O": 0.097}, "rms_displacement_along_one_axis_at_0_K_Å": {"Ba": 0.041, "Pt": 0.026, "P": 0.039, "O": 0.058}, "rms_displacement_by_axis_at_298_K_Å": {"Ba": {"a": 0.111, "b": 0.117, "c": 0.082}, "Pt": {"a": 0.062, "b": 0.055, "c": 0.067}, "P": {"a": 0.069, "b": 0.064, "c": 0.07}, "O": {"a": 0.1, "b": 0.101, "c": 0.091}}}, "ground_state": {"method": "r²SCAN", "program": "dft", "energy_above_hull_meV_per_atom": 0, "magnetic_order": "none"}, "notes_on_the_results": {"notes": ["For the interpolation, each force constant, apart from the dipoles' part, which is summed by Ewald's method, is shared among its pair's periodic images, with weights that fall as the seventh power of their distance, and the shares are then adjusted to meet Born and Huang's conditions of rotational invariance and zero stress. That leaves the modes at the superlattice's own wavevectors as they were calculated.", "Calculated apart, the lowest mode is 26 cm⁻¹ at q = (2/5, 0, −2/5), where the interpolation gives 31, and 34 cm⁻¹ at q = (1/3, 0, 1/6), where the interpolation gives 36.", "The optical frequencies at Γ are without the shift of the longitudinal modes, which takes none above the highest.", "The zone's boundary is listed only where a wave doubles the cell. The softest mode there has 64% of its kinetic energy on Ba and 36% on O, and moves the atoms mostly along b.", "The dispersion's lines are in the reciprocal axes of the conventional cell, and run from Γ up to the wave that doubles the primitive cell. A point with * is interpolated, which is least sure for the lowest branches, and can make a real mode imaginary, or an imaginary one real. At ζ = 0 the longitudinal modes have their shift for that direction. On a superlattice under 10 Å across, a low mode with * can be off by half or more, as one was in our test of HfVGe."]}, "run_times": {"this_property": ["r²SCAN single point, 28 runs (12 atoms): from 17 s to 40 s (both of those: 144 k-points) on 4 vCPUs (AMD EPYC), summing to 13 min.", "r²SCAN single point, 97 runs: from 12 s (24 atoms, 72 k-points) to 61 s (72 atoms, 36 k-points) on 16 vCPUs (AMD EPYC), summing to 35 min.", "r²SCAN DFPT permittivity and Born charges with their ground state (12 atoms, 96 k-points, further k-points of its own for the field's response): 13 s on 16 vCPUs (AMD EPYC).", "phonopy, phonon spectrum and thermal properties from given force constants (12 atoms): 4 s on 4 vCPUs (AMD EPYC).", "phonopy, phonon spectrum and thermal properties from given force constants (12 atoms): 25 s on 1 vCPU (Intel Xeon).", "phonopy, phonon density of states from given force constants (12 atoms): 9 s on 1 vCPU (Intel Xeon).", "phonopy, phonon dispersion from given force constants (12 atoms): 1 s on 1 vCPU (Intel Xeon).", "Together these used 10 vCPU-hours."]}}